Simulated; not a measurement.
{"material": "amorphous SiO₂/largely crystalline HfO₂ with an oxide layer of 75% Pb and 25% Sm", "family": "dipole layers between amorphous silica and largely crystalline hafnia", "design": {"dopant": "Pb", "codopant": "Sm", "share": 25}, "added_cations_1e14_per_cm2": {"Pb": 5.44, "Sm": 1.81}, "method": "Learned potentials made this structure. NEP89 quenched the two films, and PET-MAD relaxed them, and then, with every mass set to 25 u, melted the middle of the stack at 5000 K, held it at 3200 K for 4.5 ps, cooled it to 1400 K in 9 ps and then to 100 K, and relaxed it. r²SCAN in our DFT code at 500 eV (PAW, Γ point, dipole correction) then relaxed it for up to 12 steps, towards 0.12 eV/Å. Atoms tagged 0 stayed where the potentials put them, and those tagged 2 moved as one body. The undoped stacks' and crystalline oxides' values were calculated beforehand in our DFT code, with the same PAW files. A threshold shift is the vacuum step of a blank, which is the same stack with a layer of HfO₂, less this stack's. The learned potential is poor for open 4f shells, so it melted Y in place of Sm, and only the DFT relaxation tells the two apart. There Sm is trivalent, with its 4f electrons held in the core, so their levels are left out of the gap.", "check_against_measurements": "This method missed its check: for six elements, differences between mean shifts were 0.32 V off, where 0.25 was allowed and predicting no change gives 0.44. That supports a large change's direction, and not its size. The other quantities are unchecked. No measured shift was compared for Pb. No measured shift was compared for Sm.", "limits": "There is no silicon channel, gate metal or fixed charge, and the layer was put at the interface by hand. The potentials have no explicit long-range electrostatics. PET-MAD's energies favour large dipoles more than r²SCAN's do, so it probably exaggerates differences between layers. The slab's free faces can set its gap. The melt's height is fixed by an assumed volume for each oxide, which the added thickness mostly repeats.", "note": "This is one small glass. Its step scatters from glass to glass by 0.6 to 1.2 V, depending on the layer, so only the mean of many is a prediction. A state's shares are as our DFT code divides it among the atoms, and another division would give other shares.", "caution": "Some of these results are doubtful; see the notes after them.", "zero_of_the_shifts": "The blank only adds HfO₂ to HfO₂, which should shift nothing, yet its vacuum step lies 0.26 ± 0.05 V from that of the stack with no layer, for an unknown cause. So the zero of these shifts is unsure by about that much, and those from the blank were mostly more negative than the measured ones.", "threshold_shift_of_all_cells_V": {"mean": -0.701, "standard_error": 0.072, "cells": 126, "mean_from_the_stack_with_no_layer": -0.436}, "r2SCAN": {"vacuum_step_hafnia_less_silica_eV": -1.072, "slab_gap_eV": 4.167, "highest_filled_state_shares": {"O": 0.77, "Si": 0.01, "Hf": 0.04, "Pb": 0.19, "Sm": 0.0}, "lowest_empty_state_shares": {"O": 0.42, "Si": 0.01, "Hf": 0.38, "Pb": 0.19, "Sm": 0.01}, "threshold_shift_V": -0.073, "largest_force_left_eV_per_angstrom": 0.07, "dopants": {"Pb": {"effective_coordination_number": 3.42, "oxygen_bond_angstrom": 2.322, "share_of_its_oxygens_on_Si": 0.5, "share_of_its_oxygens_on_Hf": 0.55}, "Sm": {"effective_coordination_number": 4.55, "oxygen_bond_angstrom": 2.287, "share_of_its_oxygens_on_Si": 0.4, "share_of_its_oxygens_on_Hf": 0.6}}, "Si_O_Si_bridges": 42, "oxygens_on_one_Si": 12, "O_O_bonds": 0}, "structure_from_the_learned_potentials": {"cell_angstrom": [10.5, 10.5, 30.0], "elements": "O O O O O O O O O Si O O Si Si O Si Si Si O O O O O O O Si O O O O O Si O O O O O O O O O O Si Si Si O Si O O O Si O O O Si Si O O Si Si Si O Si O Si Si O O Si O Si Si O Hf O O Hf Hf Hf O O Hf Hf O O O O Hf O O O O Hf Hf Hf Hf Hf O O O O Hf Hf O O O Hf O Hf O O O Hf Hf O O Hf O O Hf O Hf O O O Hf Hf O O O O O O Hf O O O O O O O O O O Pb Pb O O O O Pb Sm Pb Pb O O O Sm O Pb O", "tags": "01101110110101000101001000100111001000011100110111111101000100000100111121112212122111121122111111222112222212221121222222121221111122122212111111111111111111111", "positions_angstrom": [[2.528, 2.356, 7.943], [2.716, 8.061, 10.982], [0.339, 1.88, 13.625], [9.384, 2.866, 5.67], [1.442, 2.098, 10.208], [0.109, 4.103, 12.138], [0.09, 7.814, 14.746], [5.701, 1.542, 8.328], [4.177, 2.281, 10.497], [1.43, 7.576, 10.122], [9.777, 0.232, 5.94], [1.029, 6.17, 10.821], [1.121, 2.605, 8.717], [1.696, 1.017, 13.652], [4.651, 5.591, 5.4], [5.046, 5.304, 8.554], [5.757, 1.38, 6.715], [9.088, 9.142, 9.853], [10.267, 6.33, 7.756], [9.114, 3.637, 14.332], [6.161, 8.542, 8.058], [0.676, 4.146, 8.56], [4.082, 9.54, 12.666], [8.3, 8.687, 6.388], [2.06, 7.514, 8.541], [2.782, 2.344, 6.324], [3.072, 10.479, 10.311], [6.246, 7.569, 5.615], [6.214, 5.723, 7.523], [8.731, 10.448, 10.732], [0.022, 8.447, 10.309], [10.142, 5.502, 11.425], [2.756, 3.814, 5.636], [6.211, 10.37, 6.241], [7.063, 0.344, 12.686], [10.495, 1.789, 7.875], [9.468, 9.701, 8.394], [2.093, 6.323, 6.231], [4.251, 1.66, 6.102], [5.266, 8.942, 10.473], [6.799, 1.913, 10.556], [7.778, 8.105, 9.968], [6.706, 8.83, 6.561], [8.045, 3.649, 6.256], [3.803, 9.266, 11.098], [2.629, 1.494, 12.416], [3.29, 5.213, 6.219], [7.042, 9.022, 17.172], [1.332, 9.925, 13.626], [5.274, 6.567, 9.611], [2.82, 1.489, 10.821], [5.586, 4.004, 9.344], [7.864, 7.37, 15.184], [9.317, 6.302, 12.541], [1.117, 7.121, 7.27], [7.822, 1.081, 11.508], [1.428, 1.684, 5.675], [7.371, 4.934, 5.428], [9.78, 4.975, 8.522], [9.818, 2.994, 13.028], [6.162, 5.963, 5.917], [6.855, 2.518, 6.28], [9.676, 9.382, 6.823], [8.59, 4.231, 7.696], [10.389, 1.69, 6.244], [6.162, 7.967, 9.545], [3.717, 4.89, 7.749], [0.492, 8.458, 6.578], [6.622, 8.193, 15.846], [9.277, 5.219, 10.041], [5.568, 2.427, 9.67], [1.24, 8.915, 14.951], [3.556, 9.098, 24.6], [3.708, 4.227, 18.693], [0.036, 0.351, 20.978], [7.072, 5.458, 20.888], [1.808, 2.697, 24.17], [1.808, 7.946, 24.167], [10.448, 3.973, 18.414], [7.059, 6.657, 24.536], [3.429, 2.823, 20.324], [3.557, 5.282, 23.069], [5.308, 7.945, 24.168], [3.507, 0.277, 20.976], [0.328, 2.313, 17.084], [5.419, 3.045, 18.716], [0.198, 5.028, 16.677], [0.061, 0.032, 23.069], [0.032, 5.422, 21.054], [3.636, 5.81, 20.788], [0.055, 3.847, 24.593], [5.306, 9.412, 22.78], [1.714, 1.658, 20.573], [5.354, 1.822, 20.43], [5.502, 6.711, 20.396], [6.858, 9.589, 19.105], [7.136, 4.152, 18.838], [5.406, 7.154, 16.111], [0.058, 6.658, 24.536], [3.559, 1.407, 24.542], [1.808, 4.161, 22.778], [3.527, 9.768, 19.222], [2.066, 1.057, 16.887], [8.81, 9.416, 22.776], [1.81, 1.435, 22.588], [8.811, 6.687, 22.582], [8.808, 2.695, 24.162], [0.058, 9.099, 24.594], [8.826, 1.526, 20.368], [7.055, 3.846, 24.589], [5.304, 1.433, 22.582], [7.059, 1.406, 24.533], [8.905, 6.585, 20.497], [1.662, 6.504, 20.393], [5.308, 6.684, 22.584], [8.598, 0.12, 18.908], [5.306, 2.696, 24.163], [8.807, 4.164, 22.775], [8.813, 1.436, 22.58], [0.057, 5.281, 23.068], [1.81, 6.683, 22.584], [7.058, 0.03, 23.067], [5.459, 5.546, 18.801], [3.558, 3.848, 24.595], [7.372, 7.917, 20.121], [7.057, 5.281, 23.067], [3.558, 0.03, 23.073], [0.154, 2.782, 20.148], [7.022, 0.265, 20.931], [1.678, 4.911, 19.139], [8.933, 5.372, 18.893], [5.292, 0.396, 19.02], [1.81, 9.41, 22.776], [8.809, 7.948, 24.164], [5.959, 9.093, 14.638], [3.557, 6.656, 24.539], [0.058, 1.406, 24.539], [5.305, 4.162, 22.773], [10.478, 7.757, 20.158], [7.058, 9.097, 24.593], [7.138, 2.806, 20.548], [2.913, 2.855, 17.418], [3.275, 5.467, 17.102], [1.781, 0.481, 18.927], [8.958, 8.361, 13.317], [2.084, 4.286, 15.671], [8.818, 2.232, 12.037], [2.674, 8.12, 15.18], [0.916, 9.956, 16.173], [8.685, 2.746, 18.616], [5.297, 0.588, 13.897], [8.934, 5.469, 15.497], [4.414, 7.548, 13.78], [10.471, 9.32, 18.507], [3.438, 9.991, 17.256], [2.536, 1.411, 14.966], [5.006, 8.321, 19.233], [3.611, 7.557, 17.136], [2.429, 7.997, 19.151], [8.635, 2.084, 16.334], [7.674, 4.222, 16.8]]}, "structure_after_r2SCAN": {"cell_angstrom": [10.5, 10.5, 30.0], "elements": "O O O O O O O O O Si O O Si Si O Si Si Si O O O O O O O Si O O O O O Si O O O O O O O O O O Si Si Si O Si O O O Si O O O Si Si O O Si Si Si O Si O Si Si O O Si O Si Si O Hf O O Hf Hf Hf O O Hf Hf O O O O Hf O O O O Hf Hf Hf Hf Hf O O O O Hf Hf O O O Hf O Hf O O O Hf Hf O O Hf O O Hf O Hf O O O Hf Hf O O O O O O Hf O O O O O O O O O O Pb Pb O O O O Pb Sm Pb Pb O O O Sm O Pb O", "tags": "01101110110101000101001000100111001000011100110111111101000100000100111121112212122111121122111111222112222212221121222222121221111122122212111111111111111111111", "positions_angstrom": [[2.528, 2.356, 7.943], [2.726, 8.076, 10.987], [0.334, 1.755, 13.52], [9.384, 2.866, 5.67], [1.434, 2.067, 10.199], [0.169, 4.071, 12.115], [0.272, 7.688, 14.675], [5.701, 1.542, 8.328], [4.143, 2.32, 10.465], [1.445, 7.579, 10.125], [9.777, 0.232, 5.94], [1.046, 6.169, 10.816], [1.121, 2.605, 8.717], [1.723, 0.948, 13.618], [4.651, 5.591, 5.4], [5.046, 5.304, 8.554], [5.757, 1.38, 6.715], [9.092, 9.13, 9.85], [10.267, 6.33, 7.756], [9.156, 3.548, 14.275], [6.161, 8.542, 8.058], [0.676, 4.146, 8.56], [4.141, 9.568, 12.65], [8.3, 8.687, 6.388], [2.06, 7.514, 8.541], [2.782, 2.344, 6.324], [3.118, 10.476, 10.271], [6.246, 7.569, 5.615], [6.214, 5.723, 7.523], [8.705, 10.436, 10.71], [0.035, 8.449, 10.306], [10.174, 5.474, 11.428], [2.756, 3.814, 5.636], [6.211, 10.37, 6.241], [7.169, 0.368, 12.762], [10.495, 1.789, 7.875], [9.468, 9.701, 8.394], [2.093, 6.323, 6.231], [4.251, 1.66, 6.102], [5.291, 8.93, 10.476], [6.734, 1.867, 10.599], [7.794, 8.079, 9.953], [6.706, 8.83, 6.561], [8.045, 3.649, 6.256], [3.828, 9.272, 11.095], [2.662, 1.449, 12.397], [3.29, 5.213, 6.219], [7.082, 8.975, 17.196], [1.421, 9.841, 13.593], [5.277, 6.565, 9.606], [2.825, 1.474, 10.801], [5.604, 4.003, 9.335], [8.049, 7.548, 15.11], [9.357, 6.258, 12.565], [1.117, 7.121, 7.27], [7.833, 1.079, 11.507], [1.428, 1.684, 5.675], [7.371, 4.934, 5.428], [9.78, 4.975, 8.522], [9.861, 2.932, 12.961], [6.162, 5.963, 5.917], [6.855, 2.518, 6.28], [9.676, 9.382, 6.823], [8.59, 4.231, 7.696], [10.389, 1.69, 6.244], [6.177, 7.958, 9.542], [3.717, 4.89, 7.749], [0.492, 8.458, 6.578], [6.739, 8.21, 15.81], [9.293, 5.21, 10.048], [5.555, 2.426, 9.671], [1.387, 8.818, 14.916], [3.617, 9.052, 24.618], [3.768, 4.117, 18.657], [0.103, 0.296, 21.001], [7.133, 5.39, 20.894], [1.868, 2.652, 24.187], [1.869, 7.901, 24.185], [10.502, 3.91, 18.41], [7.12, 6.612, 24.554], [3.488, 2.74, 20.303], [3.617, 5.237, 23.087], [5.368, 7.9, 24.186], [3.556, 0.204, 20.989], [0.379, 2.225, 17.099], [5.496, 2.974, 18.714], [0.272, 4.935, 16.664], [0.122, -0.013, 23.086], [0.1, 5.356, 21.065], [3.696, 5.759, 20.835], [0.116, 3.802, 24.611], [5.367, 9.367, 22.798], [1.776, 1.579, 20.586], [5.421, 1.753, 20.439], [5.566, 6.635, 20.414], [6.924, 9.521, 19.142], [7.201, 4.086, 18.848], [5.652, 7.015, 15.998], [0.119, 6.613, 24.554], [3.62, 1.362, 24.56], [1.869, 4.116, 22.796], [3.578, 9.705, 19.222], [2.114, 0.961, 16.884], [8.871, 9.371, 22.794], [1.871, 1.39, 22.606], [8.872, 6.642, 22.6], [8.868, 2.65, 24.18], [0.119, 9.054, 24.611], [8.904, 1.457, 20.376], [7.116, 3.801, 24.607], [5.365, 1.388, 22.6], [7.12, 1.361, 24.551], [8.975, 6.518, 20.516], [1.737, 6.426, 20.401], [5.368, 6.639, 22.602], [8.683, 0.026, 18.946], [5.367, 2.651, 24.181], [8.868, 4.119, 22.792], [8.874, 1.391, 22.598], [0.118, 5.236, 23.085], [1.871, 6.638, 22.602], [7.119, -0.016, 23.085], [5.491, 5.501, 18.798], [3.618, 3.804, 24.613], [7.434, 7.842, 20.14], [7.118, 5.236, 23.085], [3.618, -0.014, 23.091], [0.228, 2.707, 20.134], [7.079, 0.208, 20.947], [1.757, 4.841, 19.125], [9.002, 5.304, 18.906], [5.357, 0.328, 19.035], [1.871, 9.365, 22.794], [8.87, 7.903, 24.182], [5.957, 9.143, 14.705], [3.618, 6.611, 24.557], [0.119, 1.362, 24.557], [5.366, 4.117, 22.791], [10.542, 7.689, 20.164], [7.119, 9.052, 24.611], [7.204, 2.742, 20.553], [2.983, 2.742, 17.393], [3.38, 5.317, 17.035], [1.823, 0.402, 18.931], [9.177, 8.384, 13.272], [2.145, 4.167, 15.624], [8.855, 2.261, 11.906], [2.841, 8.073, 15.146], [1.014, 9.841, 16.138], [8.741, 2.675, 18.626], [5.353, 0.631, 13.908], [9.011, 5.469, 15.409], [4.56, 7.556, 13.724], [10.544, 9.214, 18.488], [3.508, 9.953, 17.26], [2.527, 1.366, 14.948], [5.078, 8.267, 19.276], [3.838, 7.434, 17.146], [2.507, 7.924, 19.177], [8.688, 2.028, 16.331], [7.763, 4.156, 16.808]]}, "notes_on_the_results": {"known_limit": "Where our DFT code holds a lanthanide's 4f shell in the core, it uses pslibrary's PAW files with an added f projector. That projector was set by agreement with VASP, so a repeat in VASP isn't wholly independent. "}, "run_times": ["melt and quench of 2 cells with the learned potential PET-MAD, 64 runs (161 atoms): 2,015 to 6,331 s each on 4 vCPUs (AMD EPYC, Intel Xeon).", "r²SCAN relaxation in our DFT code, 127 runs (161 atoms): 126 to 974 s each on 16 vCPUs (AMD EPYC, Intel Xeon).", "HSE06 single point in our DFT code, 4 runs (161 atoms): 677 to 1,255 s each on 16 vCPUs (AMD EPYC, Intel Xeon)."]}